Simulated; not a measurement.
{"formula": "C14H8Cu2N6O", "space_group": "C2/c", "property": "effective masses", "method": {"name": "r²SCAN+rVV10 without spin–orbit coupling or phonons, as the bare bands' conductivity masses, averaged over each edge's carriers at 300 K", "program": "The DFT code and BoltzTraP2 26.3.1"}, "notes": ["A carrier's mass is the harmonic mean over directions.", "The distance to the next band is the least at one k-point, among the states within 0.1 eV of the edge.", "Coordinates of k are in the reciprocal axes of the conventional cell.", "The remaining notes are on the crystal's structure and ground state.", "r²SCAN+rVV10 puts Cu's and Ag's filled d levels too high, so such a compound's gap is typically 0.6 to 1.1 eV too narrow, and can close."], "caution": "Some of these results are doubtful; see the notes after them.", "values": {"electron_mass_mₑ": 2.7, "electron_masses_by_direction_mₑ": {"at 10° from [101]": 1.3, "at 12° from [10−1]": 4.5, "along b": 9.1}, "electron_density_of_states_mass_mₑ": 2.9, "effective_density_of_conduction_states_at_300_K_per_cm3": 1.3e+20, "conduction_bottom_at": "zone-boundary point k = (0, 1, 0)", "distance_to_the_next_conduction_band_eV": 0.28, "hole_mass_mₑ": 4.0, "hole_masses_by_direction_mₑ": {"along c": 1.5, "along b": 15, "normal to the bc plane": 42}, "hole_density_of_states_mass_mₑ": 8.8, "effective_density_of_valence_states_at_300_K_per_cm3": 6.5e+20, "valence_top_at": "near k = (0.26, 0.05, −0.42)", "distance_to_the_next_valence_band_eV": 0.0}, "structure": {"cell": {"a": 9.617, "b": 15.542, "c": 9.269, "beta": 108.59}, "sites": [["Cu", "8f", 0.2116, 0.0508, 0.1653], ["C", "8f", 0.0065, 0.2029, 0.4224], ["C", "8f", 0.0482, 0.289, 0.4387], ["C", "8f", 0.0583, 0.3527, 0.1047], ["C", "8f", 0.1155, 0.2908, 0.7831], ["C", "8f", 0.2055, 0.004, 0.4858], ["C", "8f", 0.2043, 0.3282, 0.1619], ["C", "8f", 0.2361, 0.2408, 0.1701], ["O", "4e", 0, 0.7636, 0.25], ["N", "8f", 0.0754, 0.3713, 0.7713], ["N", "8f", 0.1337, 0.1781, 0.1306], ["N", "8f", 0.2067, 0.026, 0.3654], ["H", "8f", 0.0287, 0.4203, 0.0939], ["H", "8f", 0.0862, 0.1511, 0.4526], ["H", "8f", 0.163, 0.3066, 0.4843], ["H", "8f", 0.209, 0.1244, 0.8036]], "relaxed_in": "r²SCAN+rVV10", "starting_structure": "a measured one from the Crystallography Open Database"}, "ground_state": {"method": "r²SCAN+rVV10", "program": "dft", "energy_above_hull_meV_per_atom": 292, "magnetic_order": "none"}, "notes_on_the_results": {"notes": ["The gap of these bands, 0.80 eV, is well under HSE06's with spin–orbit coupling, 1.84, so their edges may be other states than the real ones, or have other shapes.", "The remaining notes are on the crystal's structure and ground state.", "Its volume ends 5% smaller than in the measured structure from which it began. The calculation leaves out thermal and zero-point expansion."], "on_the_method": {"known_error": "We have no test on bands as narrow as its holes', whose masses depend strongly on the functional, and whose real carriers often hop as small polarons."}}, "run_times": {"this_property": ["r²SCAN+rVV10 single point with band energies, 7 runs (62 atoms, 32 k-points): from 15 s (bands at 1 k-point) to 2.1 min (bands at 320 k-points) on 16 vCPUs (AMD EPYC), summing to 8.0 min.", "BoltzTraP2, band interpolation and Boltzmann transport (62 atoms, 10 bands, 615 irreducible k-points): 12 s on 4 vCPUs (Intel Xeon).", "Together these used 2.2 vCPU-hours."]}}